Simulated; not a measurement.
{"formula": "NaCuF2", "space_group": "R-3m", "property": "effective masses", "method": {"name": "r²SCAN without spin–orbit coupling or phonons, as the bare bands' conductivity masses, averaged over each edge's carriers at 300 K", "program": "The DFT code and BoltzTraP2 26.3.1", "known_error": "We have no test on bands as narrow as its holes', whose masses depend strongly on the functional, and whose real carriers often hop as small polarons, while in our tests the electrons' masses of 12 semiconductors were 8% off HSE06's."}, "notes": ["A carrier's mass is the harmonic mean over directions.", "The distance to the next band is the least at one k-point, among the states within 0.1 eV of the edge.", "Values are capped at 50 mₑ. A heavier mass is only rough, and the interpolation's noise can make it far too light.", "Coordinates of k are in the reciprocal axes of the conventional cell.", "The remaining notes are on the crystal's structure and ground state.", "r²SCAN puts Cu's and Ag's filled d levels too high, so such a compound's gap is typically 1 to 2 eV too narrow, and can close."], "values": {"electron_mass_mₑ": 1.2, "electron_masses_by_direction_mₑ": {"in the ab plane": 1.9, "along c": 0.68}, "electron_density_of_states_mass_mₑ": 1.3, "effective_density_of_conduction_states_at_300_K_per_cm3": 3.9e+19, "conduction_bottom_at": "Γ", "distance_to_the_next_conduction_band_eV": 4.3, "hole_mass_mₑ": 3.8, "hole_masses_by_direction_mₑ": {"in the ab plane": 2.5, "along c": "over 50"}, "hole_density_of_states_mass_mₑ": 20, "effective_density_of_valence_states_at_300_K_per_cm3": 2.2e+21, "valence_top_at": "near k = (0.32, 0.35, 0.31)", "distance_to_the_next_valence_band_eV": 0.64}, "structure": {"cell": {"a": 3.249, "c": 18.208}, "sites": [["Na", "3a", 0, 0, 0], ["Cu", "3b", 0, 0, 0.5], ["F", "6c", 0, 0, 0.4007]], "relaxed_in": "r²SCAN", "starting_structure": "a calculated one from the Alexandria database"}, "ground_state": {"method": "r²SCAN", "program": "dft", "energy_above_hull_meV_per_atom": 100, "magnetic_order": "none"}, "notes_on_the_results": {"notes": ["Holes, whose edge lies at a point near k = (0.32, 0.35, 0.31): 2.55 mₑ in the ab plane and 180 along c, with a harmonic mean of 3.80. Their density-of-states mass, with all bands and valleys, is 19.9 mₑ. At the edge's own wavevector, the next band lies 0.82 eV lower. Among the states within 0.1 eV of the edge, that vertical distance falls to about 0.64 eV."]}, "run_times": {"this_property": ["r²SCAN single point with band energies, 6 runs (4 atoms, 196 k-points): from 4 s (bands at 1 k-point) to 10 s (bands at 260 k-points) on 4 vCPUs (Intel Xeon), summing to 48 s.", "BoltzTraP2, band interpolation and Boltzmann transport (4 atoms, 2 bands, 649 irreducible k-points): 11 s on 4 vCPUs (AMD EPYC).", "Together these used 3.9 vCPU-minutes."]}}